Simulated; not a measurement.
{"formula": "K2NiNp3O12", "space_group": "C2/m", "property": "effective masses", "method": {"name": "r²SCAN without spin–orbit coupling or phonons, as the bare bands' conductivity masses, averaged over each edge's carriers at 300 K", "program": "The DFT code and BoltzTraP2 26.3.1"}, "notes": ["A carrier's mass is the harmonic mean over directions.", "The distance to the next band is the least at one k-point, among the states within 0.1 eV of the edge.", "A density-of-states mass is that of one band with both spins which would hold as many carriers.", "The moments are held in their order, which a real crystal may have lost at 300 K. Another order, even of nearly the same energy, can halve or double a heavy mass.", "Values are capped at 50 mₑ. A heavier mass is only rough, and the interpolation's noise can make it far too light.", "In reality an actinide's 5f bands are much changed by spin–orbit coupling and by correlation, which are left out, so the figures for any edge that is made of them are only a rough guide.", "Coordinates of k are in the reciprocal axes of the conventional cell.", "The remaining notes are on the crystal's structure and ground state.", "A partly filled 5f shell has several states in r²SCAN, and a calculation can end in one that is up to 0.1 eV per atom above the lowest, with another gap and another ranking of the magnetic orders. An order of the 5f electrons can distort a crystal far more here than it really does: in our tests it strained a cubic one by 3.5%.", "The ground state's moments on neptunium are the spins alone, without the orbital moments that spin–orbit coupling brings. The real moments on neptunium, and their order, may be quite different, or they may vanish.", "r²SCAN puts the filled 5f levels of neptunium too high and the empty ones too low, so the real gap may be much wider than r²SCAN's, as it was by 1.5 to 2 eV in our tests of three dioxides.", "The ground state's two gaps alone don't show whether spin–orbit coupling has inverted the bands.", "With spin–orbit coupling a gap in r²SCAN is usually too narrow, unless the bands are inverted, so it needn't be nearer the real one than the gap without.", "r²SCAN can choose the wrong magnetic order, or give one to a crystal that really has none."], "caution": "Some of these results are doubtful; see the notes after them.", "values": {"electron_mass_mₑ": "over 50", "electron_masses_by_direction_mₑ": {"along b": 25, "at 20° from the normal to the ab plane": "over 50", "at 20° from a": "over 50"}, "electron_density_of_states_mass_mₑ": 22, "effective_density_of_conduction_states_at_300_K_per_cm3": 2.7e+21, "conduction_bottom_at": "zone-boundary point k = (0, 0, 0.5)", "distance_to_the_next_conduction_band_of_its_spin_eV": 0.0, "distance_to_the_conduction_bottom_of_the_other_spin_eV": 0.03, "hole_mass_mₑ": "over 50", "hole_masses_by_direction_mₑ": {"at 16° from the normal to the ab plane": "over 50", "along b": "over 50", "at 16° from a": "over 50"}, "hole_density_of_states_mass_mₑ": 21, "effective_density_of_valence_states_at_300_K_per_cm3": 2.4e+21, "valence_top_at": "zone-boundary point k = (0, 0, 0.5)", "distance_to_the_next_valence_band_of_its_spin_eV": 0.32, "distance_to_the_valence_top_of_the_other_spin_eV": 0.2}, "structure": {"cell": {"a": 12.407, "b": 7.891, "c": 7.289, "beta": 120.33}, "sites": [["K", "4i", 0.3209, 0, 0.4975], ["Ni", "2a", 0, 0, 0], ["Np", "2c", 0, 0, 0.5], ["Np", "4e", 0.25, 0.25, 0], ["O", "4i", 0.0601, 0, 0.3102], ["O", "4i", 0.3191, 0, 0.0736], ["O", "8j", 0.1266, 0.1825, 0.0592], ["O", "8j", 0.1356, 0.1957, 0.6804]], "relaxed_in": "r²SCAN", "starting_structure": "a calculated one from the Alexandria database"}, "ground_state": {"method": "r²SCAN", "program": "dft", "energy_above_hull_meV_per_atom": 83, "magnetic_order": "ferromagnetic"}, "notes_on_the_results": {"notes": ["Electrons, whose edge lies at the zone-boundary point k = (0, 0, 0.5): 24.9 mₑ along b, 860 at 20° from the normal to the ab plane and 2200 at 20° from a, with a harmonic mean of 72. Their density-of-states mass, that of one band with both spins which would hold as many carriers as all their valleys do, is 22.4 mₑ. At the edge's own wavevector, the next band of its spin lies 0.08 eV higher. Among the states within 0.1 eV of the edge, that vertical distance falls to zero. The other spin's edge lies about 0.03 eV higher.", "Holes, whose edge lies at the zone-boundary point k = (0, 0, 0.5): 730 mₑ at 16° from the normal to the ab plane, 1800 along b and 6100 at 16° from a, with a harmonic mean of 1400. Their density-of-states mass, that of one band with both spins which would hold as many carriers as all their valleys do, is 21.1 mₑ. At the edge's own wavevector, the next band of its spin lies 0.47 eV lower. Among the states within 0.1 eV of the edge, that vertical distance falls to about 0.32 eV. The other spin's edge lies about 0.20 eV lower.", "HSE06 puts the conduction bottom at zone-boundary point k = (1, 0, −0.5), so the electrons' masses may differ from these.", "HSE06 puts the valence top at zone-boundary point k = (0.5, 0.5, −0.5), so the holes' masses may differ from these.", "The gap of these bands, 0.66 eV, is well under HSE06's, 2.72, so their edges may be other states than the real ones, or have other shapes.", "A check of the slopes at some points suggests that the interpolation makes the electrons about 10% too heavy.", "The remaining notes are on the crystal's structure and ground state.", "The crystal's relaxation moved far from the starting structure.", "The crystal's relaxation began in space group R-3m with 18 atoms in the primitive cell, and didn't keep that symmetry."], "on_the_method": {"known_error": "We have no test on magnets or on bands as narrow as its electrons' and holes', whose masses depend strongly on the functional, and whose real carriers often hop as small polarons."}}, "run_times": {"this_property": ["r²SCAN single point with band energies, 5 runs (18 atoms, 5×5×5 k-mesh, spin-polarised): from 27 s (bands at 1 k-point) to 66 s (bands at 320 k-points) on 16 vCPUs (AMD EPYC), summing to 3.8 min.", "BoltzTraP2, band interpolation and Boltzmann transport (18 atoms, 12 bands, 76 irreducible k-points): 6 s on 4 vCPUs (AMD EPYC).", "Together these used 62 vCPU-minutes."]}}